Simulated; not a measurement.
{"series": "Loss of nPr from MH3(nPr) as a radical, in the gas", "what_changes": "the central atom, M", "about": "These values are gathered from the members' own records, and the series may have further members that aren't given here. A pair of members is compared in the methods that have both. The methods disagree on it if two put it in opposite orders, each by more than any stated margin, and it's otherwise too close to tell if one is within that margin. Signs are counted likewise. A percentage is null where the mean size is within the margin. Agreement between methods doesn't show that they're right.", "quantities": [{"quantity": "the reaction's enthalpy at 298 K, in kJ/mol", "methods_and_checks": ["Single points, in Gaussian bases, on PBE0-D3(BJ) structures, with shared vibrational and spin–orbit terms. CCSD(T) is in a triple-zeta basis, with MP2's correction to quadruple zeta. A member may never have been made. The check that follows covers only the members that are marked as within it. On 36 measured main-group bond enthalpies (nearly all to H, halogens or alkyls, and none of them to Ga or In), ωB97M-V is off by a mean of 10 kJ/mol (3.1%), and passes the marks that were set beforehand."], "members": [{"member": "SiH3(nPr)", "note": "It's within the check.", "ωB97M-V": 360.2, "PBE0-D3(BJ)": 340.7, "r²SCAN-D4": 323.0, "ωB97M(2)": 361.8, "CCSD(T)": 353.5}, {"member": "GeH3(nPr)", "note": "It's within the check.", "ωB97M-V": 310.5, "PBE0-D3(BJ)": 303.0, "r²SCAN-D4": 286.0, "ωB97M(2)": 320.1, "CCSD(T)": 316.8}, {"member": "SnH3(nPr)", "note": "It's within the check.", "ωB97M-V": 270.9, "PBE0-D3(BJ)": 261.9, "r²SCAN-D4": 244.0, "ωB97M(2)": 278.3, "CCSD(T)": 275.6}], "agreement": {"margin": 4.0, "all methods": {"on_each_member's_sign": {"agree": 3, "disagree": 0}, "on_each_pair's_order": {"agree": 3, "disagree": 0}}, "PBE0-D3(BJ) against ωB97M-V": {"on_each_member's_sign": {"agree": 3, "disagree": 0}, "on_each_pair's_order": {"agree": 3, "disagree": 0}, "mean_difference": -12.0, "mean_absolute_difference_as_percent_of_the_mean_size": 3.8, "mean_absolute_difference_in_changes_between_members_as_percent_of_their_mean_size": 13.4}, "r²SCAN-D4 against ωB97M-V": {"on_each_member's_sign": {"agree": 3, "disagree": 0}, "on_each_pair's_order": {"agree": 3, "disagree": 0}, "mean_difference": -29.5, "mean_absolute_difference_as_percent_of_the_mean_size": 9.4, "mean_absolute_difference_in_changes_between_members_as_percent_of_their_mean_size": 14.2}, "ωB97M(2) against ωB97M-V": {"on_each_member's_sign": {"agree": 3, "disagree": 0}, "on_each_pair's_order": {"agree": 3, "disagree": 0}, "mean_difference": 6.2, "mean_absolute_difference_as_percent_of_the_mean_size": 2.0, "mean_absolute_difference_in_changes_between_members_as_percent_of_their_mean_size": 9.0}, "CCSD(T) against ωB97M-V": {"on_each_member's_sign": {"agree": 3, "disagree": 0}, "on_each_pair's_order": {"agree": 3, "disagree": 0}, "mean_difference": 1.43, "mean_absolute_difference_as_percent_of_the_mean_size": 1.9, "mean_absolute_difference_in_changes_between_members_as_percent_of_their_mean_size": 14.6}}}, {"quantity": "the length of the bond that breaks, in Å", "methods_and_checks": ["Relaxed in PBE0-D3(BJ), in the DFT code. On 33 measured gas-phase bond lengths, PBE0-D3(BJ) is off by a mean of 0.009 Å (0.5%), and passes the marks that were set beforehand."], "members": [{"member": "SiH3(nPr)", "PBE0-D3(BJ)": 1.875}, {"member": "GeH3(nPr)", "PBE0-D3(BJ)": 1.952}, {"member": "SnH3(nPr)", "PBE0-D3(BJ)": 2.149}]}]}